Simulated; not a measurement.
{"formula": "Mg4GeSi", "space_group": "R-3m", "property": "band gap under pressure", "method": {"name": "r²SCAN, from cells of slightly less and more volume with the shape and atoms relaxed, at 0 K", "program": "dft", "known_error": "In our tests of r²SCAN on nine mostly stiff crystals without moments, the gap's dE/d ln V was on average 1.0 eV from the measured one and its dE/dP 7 meV per GPa, though a soft crystal's error per GPa can be many times that."}, "caution": "Some of these results are doubtful; see the notes after them.", "values": {"gap_slope_with_pressure_meV_per_GPa": -16.4, "gap_slope_with_log_volume_eV": 0.93, "least_direct_gap_slope_with_log_volume_eV": 0.6, "hydrostatic_bulk_modulus_GPa": 57.0}, "structure": {"cell": {"a": 4.492, "c": 21.999}, "sites": [["Mg", "6c", 0, 0, 0.1253], ["Mg", "6c", 0, 0, 0.3752], ["Ge", "3a", 0, 0, 0], ["Si", "3b", 0, 0, 0.5]], "relaxed_in": "r²SCAN", "starting_structure": "a calculated one from the Materials Project"}, "ground_state": {"method": "r²SCAN", "program": "dft", "energy_above_hull_meV_per_atom": 0, "band_gap_eV": 0.43, "magnetic_order": "none"}, "notes_on_the_results": {"notes": ["With 2% less and more volume (steps of 0.02 in ln V), and the shape and atoms relaxed, the pressure changes by +1.19 and −1.10 GPa, which is a bulk modulus of 57.0 GPa. Each 1% of volume changes a by 0.33% and c by 0.33%.", "The r²SCAN gap changes by −19 meV when squeezed and by +18 meV when stretched, so dE/d ln V is 0.93 eV and dE/dP is −16.4 meV per GPa.", "The least direct gap changes by −13 meV when squeezed and by +11 meV when stretched, so its dE/d ln V is 0.60 eV and its dE/dP is −10.4 meV per GPa.", "A slope of under 1 eV in the volume is within the method's error, so even its sign is unsure.", "The remaining notes are on the crystal's structure and ground state.", "In r²SCAN, a gap as narrow as this crystal's is often half the real one, or less."]}, "run_times": {"this_property": ["r²SCAN relaxation in a fixed cell, 5 runs (6 atoms, 338 k-points): from 9 s (2 steps) to 37 s (3 steps) on 4 vCPUs, summing to 85 s.", "r²SCAN single point with band energies, 3 runs (6 atoms, 196 k-points, bands at 40 k-points): 6 to 10 s each on 4 vCPUs, summing to 23 s.", "Together these used 7.2 vCPU-minutes."]}}